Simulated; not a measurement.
{"formula": "ZnP2O6", "space_group": "C2/c", "property": "point defect", "of": {"defect": "F on O's site", "site": ["O", "8f", 0.1495, 0.2571, 0.191]}, "method": {"name": "r²SCAN supercell at one k-point, searched from several starting structures in PBEsol, corrected for its size, and set against HSE06's band edges", "program": "VASP 6.6.1, with our DFT code for the band edges and the permittivity, and pydefect 0.10.1 for the correction"}, "notes": ["The remaining notes are on the crystal's structure and ground state.", "The gap in r²SCAN is typically 20 to 30% too narrow, by our tests."], "caution": "Some of these results are doubtful; see the notes after them.", "structure": {"cell": {"a": 9.752, "b": 8.874, "c": 4.982, "beta": 108.44}, "sites": [["Zn", "4e", 0, 0.117, 0.25], ["P", "8f", 0.2132, 0.4101, 0.241], ["O", "8f", 0.125, 0.0734, 0.6578], ["O", "8f", 0.148, 0.494, 0.4584], ["O", "8f", 0.1495, 0.2571, 0.191]], "relaxed_in": "r²SCAN", "starting_structure": "a measured one from the Crystallography Open Database"}, "values": {"host_band_gap_eV": 7.08, "stable_charges": [1, -1], "transition_levels": [{"charges": "+1/-1", "above_valence_band_eV": 4.84, "below_conduction_band_eV": 2.24}], "formation_energy_with_fermi_level_at_valence_band_top_eV": {"+1": -2.94, "0": 2.4, "-1": 6.75}, "formation_energy_with_fermi_level_in_mid_gap_eV": 0.6, "growth_for_these_energies": {"favours_the_defect": "most", "chemical_potentials_from_elements_at_0_K_eV": {"F": -3.37, "O": -3.14}, "in_equilibrium_with": ["elemental P", "solid POF₃ from Alexandria", "solid ZnPO₃F (structure by analogy)"]}, "capture_of_a_carrier": {"charge_before": -1, "captures": "hole", "zero_phonon_line_eV": 4.35, "relaxation_energy_eV": 1.96, "mean_phonon_energy_meV": 62, "huang_rhys_factor": 31.9, "classical_barrier_to_nonradiative_capture_eV": 0.72, "emission_peak_if_radiative_eV": 2.38, "emission_width_at_300_K_eV": 0.9}}, "ground_state": {"method": "r²SCAN", "program": "our DFT code", "energy_above_hull_meV_per_atom": 0, "magnetic_order": "none"}, "notes_on_the_results": {"notes": ["Charges from +1 to −1 were calculated, in a supercell of 72 atoms whose images lie 9.8 Å apart. There, at one mean-value k-point, away from Γ, VASP relaxed 13 defect structures with PBEsol, and then, with r²SCAN, the best at each charge that the defect held. A relaxation stops, often at its first step in the second functional, once it is predicted to gain under 4 meV more in the first or 8 meV in the second, and that gain is counted. One that runs out of steps may have up to 50 meV left. The size correction (after Kumagai and Oba) uses a static permittivity of 5.6 to 7.5 by axis. Of three sites it is on the one that is lowest at a charge of +1, by 0.19 and 1.38 eV in PBEsol. Its other charges were started only there, and on another site its levels may differ.", "Aligned by the mean electrostatic potential, HSE06's valence-band top lies 0.98 eV below r²SCAN's, and its conduction-band bottom 0.42 eV above r²SCAN's, whose gap is 5.68 eV with the supercell's settings. Unless it is said below, a deep level stays put while those edges move, so its depth changes by that edge's shift.", "The level (+1/−1) takes more than one electron at once (negative U), and there the charge 0 lies 0.49 eV higher.", "At a charge of +1, it has 1 P at 1.54 Å, where O had 1 P at 1.48 Å. At a charge of −1, it has 1 Zn at 1.89 Å and 1 P at 2.21 Å, where O had 1 P at 1.48 Å and 1 Zn at 2.01 Å, and lies 1.3 Å off the site.", "At a charge of −1 the defect can capture a hole from the valence-band top, which frees 4.35 eV. The atoms then move, by 3.5 amu^½ Å in mass-weighted distance, and give 1.96 eV to phonons, so the emission peaks at 2.38 eV. Of that relaxation, 0.43 eV is the correction for the cell's size, mostly for the ions' polarisation beyond it. The motion and its forces are only those within the cell. By the forces that set off that motion, the phonons' mean energy is 62 meV, and so the Huang–Rhys factor is 32. That makes the band 0.82 eV wide at half its height in the cold, and 0.90 eV at 300 K. The two states' parabolas cross 0.72 eV up, which is the classical barrier to capture without light. Any error in HSE06's gap passes into these energies. This capture is at the level (0/−1), 4.35 eV above the valence-band top and 2.73 eV below the conduction-band bottom. That isn't among the levels above, since the state at a charge of 0 misses being stable by 0.49 eV where it comes nearest. In that state, with one unpaired electron and 84% of the atoms' spin on one P, one F and one O, it has 1 P at 1.80 Å and 1 Zn at 2.05 Å, where O had 1 P at 1.48 Å and 1 Zn at 2.01 Å, and lies 0.8 Å off the site. Stiff modes rule the phonons' mean energy, so the Huang–Rhys factor is a lower bound. The hole is taken from its band's edge, though by this method it first traps itself in this crystal, by 0.80 eV, which would lower the zero-phonon line by as much. In our tests in GaN, this method's emission peaks were 0.15 to 0.9 eV too low.", "F₂ and O₂ are taken as no richer than at 1000 K and 1 bar, and all else is at 0 K. With the Fermi level less than 2.94 eV above the valence-band top, or less than 0.33 eV below the conduction-band bottom, its energy is below zero, so it would form until it had pushed the Fermi level back.", "Only the nearest neighbours are listed, so longer bonds may be left out. HSE06 often makes so wide a gap too narrow, by a few tenths of an eV or, in the widest, by over 2 eV, so levels may lie further from one edge or both than is given, and one just inside the true gap may be missed. The edges' error also passes into the formation energies of charged states, and of those with a shallow or localised carrier."], "on_the_method": {"known_error": "Twenty donors' levels were 0.15 eV from measured ones on average, but the seven deeper than 0.1 eV were 0.4 off and the worst 1.4; formation energies were 0.5 eV off for Schottky and Frenkel pairs, nearly all in halides, and a like calculation of neutral oxygen vacancies was 0.8 eV off."}}, "run_times": {"this_property": ["Our DFT code, r²SCAN single point (18 atoms, 48 k-points): 9 s on 4 vCPUs (AMD EPYC).", "Our DFT code, HSE06 single point with band energies (18 atoms, 30 k-points, bands at 3 k-points): 57 s on 16 vCPUs (AMD EPYC).", "Our DFT code, r²SCAN single point with band energies (18 atoms, 90 k-points, bands at 4 k-points): 16 s on 4 vCPUs (AMD EPYC).", "Our DFT code, r²SCAN DFPT Γ-point phonons, permittivity and Born charges with their ground state (18 atoms, 48 k-points, further k-points of its own for the field's response): 29 s on 16 vCPUs (AMD EPYC).", "pydefect, finite-size charge corrections, 13 runs: 2 to 3 s each on 4 vCPUs (AMD EPYC), summing to 27 s.", "Its runs, timed or not, include those on the perfect crystal, and any on an element, but not those behind its hull of competing phases."]}}